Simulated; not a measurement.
{"material": "La on AlN(0001)", "family": "contacts to nitride semiconductors", "design": {"semiconductor": "AlN", "face": "(0001)", "contact": "La"}, "name": "La on AlN(0001)", "semiconductor": "AlN", "semiconductor_face": "(0001)", "contact": "La", "contact_structure": "fcc", "contact_space_group": "Fm-3m", "spin": "none, so any magnetic order is left out", "terminating_element": null, "segregated_element": null, "method": "Periodic cells of alternating semiconductor and contact, each with two interfaces and its own orientation of the contact, which takes the strain. The learned potential PET-MAD chose each cell's endings and arrangement. Our DFT code then relaxed all but the semiconductor's middle in r²SCAN (PAW, 480 eV). A barrier joins r²SCAN's Fermi level to the bulk's HSE06 band edges through the electrostatic potential in that middle, with spin–orbit coupling in the valence edge. It is the named face's, and the interface energy is the mean of that face's and the opposite one's. The interface energy is against the bulk semiconductor and the strained contact, whose strain energy is the learned potential's, at the chemical potentials given, which are in the middle of any range that is left free, and against the pure element for any added atoms. That with no reservoir has each cell at the potentials that favour it least, of those that the two crystals allow. A relaxation has settled once its forces are under 0.12 eV/Å and the next step promises under 0.03 eV, or once they are under 0.35 eV/Å and two steps have gained under 0.03 eV.", "check_against_measurements": {"summary": "This method failed its comparison with measurements on such contacts. Against published electron barriers of 13 contacts on GaN and AlN, it was 1.16 eV off (root mean square), though studies of n-type and p-type layers differ by more than that among themselves. Within one study, the difference between two contacts was 1.00 eV off, which is worse than the 0.42 eV of predicting none. AlGaN₂, BN, most compounds and interface energies are unchecked. That comparison came before the search was made to favour stoichiometric faces, and a rerun of most of its cases was still worse than predicting none. The calculated gaps of GaN and AlN are 3.15 and 5.61 eV, against a measured 3.43 (Liu et al., MRS Proceedings) and 6.02 (Physical Review B 82, 075208, 2010). So these values are this method's, and aren't known to be a real contact's.", "properties": {}}, "notes": ["on this polar face the barrier is rough, as the potential's slope in the semiconductor's middle is followed in a straight line to the face", "every interface is clean and at 0 K; the search lets the outer 3 to 4 Å of each crystal mix, which for a reactive metal can take up most or all of the contact, as that may be only 11 Å thick", "the search is short and can miss the lowest arrangement, and the barriers have no image lowering or band bending", "the k-mesh is shifted to leave out the zone's centre, so states at a band's very edge aren't sampled; a negative barrier means that the Fermi level lies in the band, and its size is rough", "VASP supplied the band edges' small steps from the k-mesh to the true extrema, and the spin–orbit shift", "in choosing the cells, any more or less N than a stoichiometric face has was priced at whichever end of the semiconductor's range of chemical potentials favours it least", "the search could add or remove outer atoms, so the element that meets the contact needn't be the one that usually ends this face"], "electron_barrier_eV": 2.63, "hole_barrier_eV": 2.98, "hse06_band_gap_eV": 5.61, "interface_energy_J_per_m2": 1.18, "interface_energy_with_no_reservoir_J_per_m2": 1.18, "values_are": "means over the cells", "cells_without_a_result": 0, "barrier_standard_error_eV": 0.19, "barrier_standard_error_is": "from the 0.27 eV by which such a contact's cells usually scatter", "chemical_potentials_against_the_elements_eV": {"Al": -1.63, "N": -1.63, "La": 0.0}, "cells": [{"contact_face": "(100)", "contact_strains_percent": [1.8, -2.1], "area_angstrom2": 41.8, "formula": "Al45La17N45", "electron_barrier_eV": 2.58, "hole_barrier_eV": 3.03, "interface_energy_J_per_m2": 1.14, "rough_electron_barrier_at_the_opposite_face_eV": 2.29, "k_mesh": [6, 4, 1], "largest_force_eV_per_angstrom": 0.113, "relaxation_settled": true, "thickest_mixed_layer_angstrom": 1.5, "contact_atoms": 17, "contact_atoms_over_3.6_angstrom_from_the_semiconductors": 9, "structure_from_the_learned_potential": {"lattice_angstrom": [[0.0, 5.38, 0.0], [-7.765, -2.69, 0.0], [-3.506, 1.405, 37.249]], "species": ["La", "La", "La", "La", "La", "La", "N", "N", "N", "N", "N", "Al", "Al", "Al", "Al", "Al", "N", "N", "N", "N", "N", "Al", "Al", "Al", "Al", "Al", "N", "N", "N", "N", "N", "Al", "Al", "Al", "Al", "Al", "N", "N", "N", "N", "N", "Al", "Al", "Al", "Al", "Al", "N", "N", "N", "N", "N", "Al", "Al", "Al", "Al", "Al", "N", "N", "N", "N", "N", "Al", "Al", "Al", "Al", "Al", "N", "N", "N", "N", "N", "Al", "Al", "Al", "Al", "Al", "N", "N", "N", "N", "N", "Al", "Al", "Al", "Al", "Al", "N", "N", "N", "N", "N", "Al", "Al", "Al", "Al", "La", "Al", "La", "La", "La", "La", "La", "La", "La", "La", "La", "La"], "cartesian_positions_angstrom": [[-4.251, 3.639, -15.415], [-6.918, 1.127, -15.205], [-1.642, 0.936, -15.154], [-1.712, 3.832, -12.452], [-6.708, -1.698, -12.324], [-4.37, 0.966, -12.285], [-4.679, 2.622, -10.39], [-6.186, -0.058, -10.377], [-3.104, 0.002, -10.339], [-0.012, 0.023, -10.315], [-1.551, 2.759, -10.255], [-4.638, -0.963, -9.696], [-6.243, 1.742, -9.692], [-3.074, 1.812, -9.655], [-0.026, 1.831, -9.636], [-1.551, 4.551, -9.583], [-4.653, -0.914, -7.808], [-6.218, 1.781, -7.807], [-3.107, 1.793, -7.784], [-7.763, -0.892, -7.771], [-1.555, 4.499, -7.732], [-4.666, 2.68, -7.177], [-6.202, -0.006, -7.174], [-3.12, 0.003, -7.157], [-7.754, -2.686, -7.155], [-1.555, 2.693, -7.156], [-6.209, -0.001, -5.288], [-3.113, -0.0, -5.277], [-4.662, 2.689, -5.29], [0.006, -0.0, -5.276], [-1.554, 2.688, -5.276], [0.002, 1.794, -4.671], [-4.662, -0.899, -4.67], [-6.21, 1.791, -4.67], [-1.554, 4.484, -4.673], [-3.109, 1.793, -4.671], [0.0, 1.793, -2.781], [-4.659, -0.897, -2.781], [-6.212, 1.793, -2.781], [-1.553, 4.483, -2.781], [-3.106, 1.793, -2.781], [-6.212, 0.0, -2.193], [-3.106, 0.0, -2.193], [-4.659, 2.69, -2.193], [0.0, 0.0, -2.193], [-1.553, 2.69, -2.193], [-6.212, 0.0, -0.294], [-3.106, 0.0, -0.294], [-4.659, 2.69, -0.294], [0.0, 0.0, -0.294], [-1.553, 2.69, -0.294], [0.0, 1.793, 0.294], [-4.659, -0.897, 0.294], [-6.212, 1.793, 0.294], [-1.553, 4.483, 0.294], [-3.106, 1.793, 0.294], [0.0, 1.793, 2.193], [-4.659, -0.897, 2.193], [-6.212, 1.793, 2.193], [-1.553, 4.483, 2.193], [-3.106, 1.793, 2.193], [-6.212, 0.0, 2.781], [-3.106, 0.0, 2.781], [-4.659, 2.69, 2.781], [0.0, 0.0, 2.781], [-1.553, 2.69, 2.781], [-6.214, 0.004, 4.69], [-3.106, 0.0, 4.697], [-4.662, 2.687, 4.687], [0.007, 0.002, 4.692], [-1.55, 2.686, 4.685], [0.002, 1.796, 5.275], [-4.669, -0.9, 5.257], [-6.21, 1.791, 5.279], [-1.544, 4.479, 5.254], [-3.107, 1.802, 5.258], [-1.544, 4.479, 7.154], [-4.67, -0.907, 7.167], [-3.109, 1.809, 7.174], [-7.761, -0.893, 7.187], [-6.203, 1.794, 7.206], [-3.108, -0.003, 7.662], [-0.007, 0.009, 7.752], [-4.655, 2.7, 7.749], [-1.541, 2.691, 7.766], [-6.212, -0.011, 7.787], [-3.101, 0.016, 9.546], [-0.029, 5.282, 9.638], [-1.658, 2.722, 9.659], [-6.09, 0.028, 9.681], [-4.658, 2.722, 9.777], [-1.605, 4.49, 10.166], [-3.111, 1.749, 10.172], [-6.239, 1.788, 10.175], [-4.574, -0.831, 10.274], [-0.01, 1.791, 11.113], [-2.809, -0.14, 12.63], [-4.675, 2.507, 12.903], [-7.666, 2.107, 13.911], [-5.498, -0.321, 14.398], [-2.075, 2.505, 14.426], [-2.528, -0.261, 16.4], [-7.734, -0.273, 17.31], [-5.144, 2.422, 16.826], [-2.644, 2.365, 19.288], [-7.806, 2.515, 19.627], [-5.013, -0.203, 19.291]]}, "structure_relaxed_in_r2scan": {"lattice_angstrom": [[0.0, 5.38, 0.0], [-7.765, -2.69, 0.0], [-3.397, 1.366, 37.625]], "species": ["La", "La", "La", "La", "La", "La", "N", "N", "N", "N", "N", "Al", "Al", "Al", "Al", "Al", "N", "N", "N", "N", "N", "Al", "Al", "Al", "Al", "Al", "N", "N", "N", "N", "N", "Al", "Al", "Al", "Al", "Al", "N", "N", "N", "N", "N", "Al", "Al", "Al", "Al", "Al", "N", "N", "N", "N", "N", "Al", "Al", "Al", "Al", "Al", "N", "N", "N", "N", "N", "Al", "Al", "Al", "Al", "Al", "N", "N", "N", "N", "N", "Al", "Al", "Al", "Al", "Al", "N", "N", "N", "N", "N", "Al", "Al", "Al", "Al", "Al", "N", "N", "N", "N", "N", "Al", "Al", "Al", "Al", "La", "Al", "La", "La", "La", "La", "La", "La", "La", "La", "La", "La"], "cartesian_positions_angstrom": [[-4.25, 3.688, -15.454], [-6.848, 1.054, -15.398], [-1.644, 0.969, -15.35], [-1.671, 3.839, -12.44], [-6.693, -1.662, -12.357], [-4.364, 1.021, -12.327], [-4.676, 2.622, -10.327], [-6.187, -0.058, -10.332], [-3.096, 0.007, -10.316], [-0.007, 0.027, -10.295], [-1.55, 2.772, -10.226], [-4.633, -0.955, -9.704], [-6.239, 1.744, -9.695], [-3.074, 1.812, -9.658], [-0.022, 1.83, -9.643], [-1.548, 4.559, -9.586], [-4.65, -0.913, -7.784], [-6.22, 1.782, -7.781], [-3.099, 1.797, -7.762], [-7.762, -0.892, -7.753], [-1.554, 4.503, -7.718], [-4.664, 2.68, -7.187], [-6.2, -0.006, -7.182], [-3.119, 0.006, -7.164], [-7.753, -2.684, -7.16], [-1.55, 2.696, -7.162], [-6.207, -0.002, -5.279], [-3.11, 0.001, -5.269], [-4.661, 2.69, -5.282], [0.008, 0.002, -5.266], [-1.554, 2.69, -5.264], [0.003, 1.796, -4.679], [-4.659, -0.898, -4.679], [-6.208, 1.79, -4.679], [-1.552, 4.486, -4.681], [-3.11, 1.794, -4.679], [0.0, 1.793, -2.781], [-4.659, -0.897, -2.781], [-6.212, 1.793, -2.781], [-1.553, 4.483, -2.781], [-3.106, 1.793, -2.781], [-6.212, 0.0, -2.193], [-3.106, 0.0, -2.193], [-4.659, 2.69, -2.193], [0.0, 0.0, -2.193], [-1.553, 2.69, -2.193], [-6.212, 0.0, -0.294], [-3.106, 0.0, -0.294], [-4.659, 2.69, -0.294], [0.0, 0.0, -0.294], [-1.553, 2.69, -0.294], [0.0, 1.793, 0.294], [-4.659, -0.897, 0.294], [-6.212, 1.793, 0.294], [-1.553, 4.483, 0.294], [-3.106, 1.793, 0.294], [0.0, 1.793, 2.193], [-4.659, -0.897, 2.193], [-6.212, 1.793, 2.193], [-1.553, 4.483, 2.193], [-3.106, 1.793, 2.193], [-6.212, 0.0, 2.781], [-3.106, 0.0, 2.781], [-4.659, 2.69, 2.781], [0.0, 0.0, 2.781], [-1.553, 2.69, 2.781], [-6.213, 0.004, 4.68], [-3.107, 0.0, 4.687], [-4.663, 2.69, 4.678], [0.005, 0.002, 4.681], [-1.552, 2.686, 4.676], [0.003, 1.795, 5.277], [-4.669, -0.9, 5.266], [-6.211, 1.792, 5.284], [-1.545, 4.48, 5.26], [-3.109, 1.802, 5.264], [-1.546, 4.48, 7.151], [-4.672, -0.906, 7.166], [-3.111, 1.807, 7.167], [-7.761, -0.893, 7.176], [-6.205, 1.795, 7.193], [-3.108, -0.002, 7.679], [-0.004, 0.01, 7.772], [-4.66, 2.697, 7.771], [-1.541, 2.689, 7.772], [-6.217, -0.006, 7.804], [-3.096, 0.019, 9.559], [-0.024, 5.29, 9.644], [-1.646, 2.723, 9.652], [-6.102, 0.033, 9.686], [-4.66, 2.723, 9.753], [-1.597, 4.486, 10.16], [-3.109, 1.762, 10.18], [-6.239, 1.795, 10.226], [-4.583, -0.831, 10.273], [-0.01, 1.81, 11.137], [-2.788, -0.188, 12.593], [-4.638, 2.44, 12.921], [-7.719, 2.194, 14.091], [-5.424, -0.334, 14.436], [-2.061, 2.414, 14.444], [-2.529, -0.308, 16.825], [-7.647, -0.368, 17.309], [-5.022, 2.331, 16.981], [-2.614, 2.416, 19.625], [-7.599, 2.397, 19.636], [-5.009, -0.336, 19.612]]}}, {"contact_face": "(111)", "contact_strains_percent": [-4.0, -4.0], "area_angstrom2": 33.4, "formula": "Al37La14N37", "electron_barrier_eV": 2.69, "hole_barrier_eV": 2.92, "interface_energy_J_per_m2": 1.22, "rough_electron_barrier_at_the_opposite_face_eV": 2.12, "k_mesh": [6, 6, 1], "largest_force_eV_per_angstrom": 0.138, "relaxation_settled": true, "thickest_mixed_layer_angstrom": 1.1, "contact_atoms": 14, "contact_atoms_over_3.6_angstrom_from_the_semiconductors": 6, "structure_from_the_learned_potential": {"lattice_angstrom": [[6.212, 0.0, 0.0], [-3.106, 5.38, 0.0], [0.525, -0.911, 37.761]], "species": ["N", "Al", "La", "La", "N", "N", "N", "N", "Al", "Al", "Al", "Al", "N", "N", "N", "N", "Al", "Al", "Al", "Al", "N", "N", "N", "N", "Al", "Al", "Al", "Al", "N", "N", "N", "N", "Al", "Al", "Al", "Al", "N", "N", "N", "N", "Al", "Al", "Al", "Al", "N", "N", "N", "N", "Al", "Al", "Al", "Al", "N", "N", "N", "N", "Al", "Al", "Al", "Al", "N", "N", "N", "N", "Al", "Al", "Al", "Al", "N", "N", "N", "N", "Al", "Al", "Al", "Al", "La", "La", "La", "La", "La", "La", "La", "La", "La", "La", "La", "La"], "cartesian_positions_angstrom": [[2.252, 4.009, -13.396], [1.492, 2.664, -12.264], [-1.724, 4.444, -12.419], [4.648, 0.782, -12.3], [1.558, 2.706, -10.356], [-1.559, 2.692, -10.336], [3.108, 5.366, -10.333], [-0.006, 5.368, -10.326], [0.006, 1.802, -9.697], [3.098, 1.795, -9.689], [1.546, 4.471, -9.659], [-1.538, 4.472, -9.582], [0.007, 1.794, -7.807], [3.099, 1.794, -7.798], [1.554, 4.476, -7.784], [-1.553, 4.482, -7.739], [4.658, 2.677, -7.169], [6.206, 0.006, -7.163], [1.552, 2.686, -7.164], [3.113, 0.006, -7.161], [-0.002, 0.002, -5.28], [-1.553, 2.684, -5.285], [3.109, 0.001, -5.279], [1.552, 2.688, -5.282], [1.553, 4.482, -4.672], [3.106, 1.792, -4.671], [-1.553, 4.481, -4.678], [-0.001, 1.793, -4.671], [1.553, 4.483, -2.781], [3.106, 1.793, -2.781], [-1.553, 4.483, -2.781], [0.0, 1.793, -2.781], [0.0, 0.0, -2.193], [-1.553, 2.69, -2.193], [3.106, 0.0, -2.193], [1.553, 2.69, -2.193], [0.0, 0.0, -0.294], [-1.553, 2.69, -0.294], [3.106, 0.0, -0.294], [1.553, 2.69, -0.294], [1.553, 4.483, 0.294], [3.106, 1.793, 0.294], [-1.553, 4.483, 0.294], [0.0, 1.793, 0.294], [1.553, 4.483, 2.193], [3.106, 1.793, 2.193], [-1.553, 4.483, 2.193], [0.0, 1.793, 2.193], [0.0, 0.0, 2.781], [-1.553, 2.69, 2.781], [3.106, 0.0, 2.781], [1.553, 2.69, 2.781], [0.002, -0.004, 4.693], [-1.552, 2.69, 4.696], [3.109, 0.003, 4.694], [1.548, 2.691, 4.69], [1.554, 4.482, 5.262], [3.1, 1.799, 5.259], [-1.548, 4.484, 5.261], [-0.0, 1.788, 5.261], [3.092, 1.811, 7.175], [-1.535, 4.486, 7.182], [-0.004, 1.777, 7.181], [1.556, 4.482, 7.184], [4.657, 2.686, 7.719], [3.122, 0.024, 7.73], [3.115, 5.362, 7.742], [1.531, 2.693, 7.752], [4.654, 2.684, 9.633], [3.15, 0.072, 9.65], [1.472, 2.697, 9.689], [3.145, 5.311, 9.679], [-1.444, 4.47, 10.192], [3.064, 1.879, 10.27], [-0.066, 1.715, 10.264], [1.544, 4.496, 10.297], [3.381, 4.82, 13.042], [0.939, 2.831, 13.076], [3.61, 0.6, 13.186], [1.298, 4.631, 16.532], [1.031, 0.926, 16.302], [-1.642, 2.75, 15.91], [-0.71, 0.946, 19.49], [2.576, 2.224, 19.252], [-0.446, 4.172, 19.286], [0.628, 2.645, 22.803], [-2.78, 4.213, 22.152], [3.376, 0.998, 22.761]]}, "structure_relaxed_in_r2scan": {"lattice_angstrom": [[6.212, 0.0, 0.0], [-3.106, 5.38, 0.0], [0.24, -1.368, 37.989]], "species": ["N", "Al", "La", "La", "N", "N", "N", "N", "Al", "Al", "Al", "Al", "N", "N", "N", "N", "Al", "Al", "Al", "Al", "N", "N", "N", "N", "Al", "Al", "Al", "Al", "N", "N", "N", "N", "Al", "Al", "Al", "Al", "N", "N", "N", "N", "Al", "Al", "Al", "Al", "N", "N", "N", "N", "Al", "Al", "Al", "Al", "N", "N", "N", "N", "Al", "Al", "Al", "Al", "N", "N", "N", "N", "Al", "Al", "Al", "Al", "N", "N", "N", "N", "Al", "Al", "Al", "Al", "La", "La", "La", "La", "La", "La", "La", "La", "La", "La", "La", "La"], "cartesian_positions_angstrom": [[2.281, 4.077, -13.405], [1.503, 2.56, -12.394], [-1.722, 4.308, -12.395], [4.575, 0.7, -12.268], [1.552, 2.696, -10.375], [-1.565, 2.709, -10.283], [3.11, 5.36, -10.271], [0.001, 5.368, -10.271], [0.009, 1.805, -9.714], [3.085, 1.805, -9.695], [1.554, 4.449, -9.659], [-1.542, 4.492, -9.562], [0.006, 1.797, -7.788], [3.097, 1.799, -7.776], [1.555, 4.47, -7.759], [-1.552, 4.483, -7.71], [4.66, 2.677, -7.176], [6.205, 0.009, -7.172], [1.549, 2.683, -7.163], [3.115, 0.007, -7.171], [-0.003, 0.002, -5.272], [-1.554, 2.685, -5.274], [3.11, 0.003, -5.274], [1.553, 2.688, -5.268], [1.552, 4.484, -4.678], [3.107, 1.792, -4.676], [-1.552, 4.483, -4.687], [-0.001, 1.792, -4.676], [1.553, 4.483, -2.781], [3.106, 1.793, -2.781], [-1.553, 4.483, -2.781], [0.0, 1.793, -2.781], [0.0, 0.0, -2.193], [-1.553, 2.69, -2.193], [3.106, 0.0, -2.193], [1.553, 2.69, -2.193], [0.0, 0.0, -0.294], [-1.553, 2.69, -0.294], [3.106, 0.0, -0.294], [1.553, 2.69, -0.294], [1.553, 4.483, 0.294], [3.106, 1.793, 0.294], [-1.553, 4.483, 0.294], [0.0, 1.793, 0.294], [1.553, 4.483, 2.193], [3.106, 1.793, 2.193], [-1.553, 4.483, 2.193], [0.0, 1.793, 2.193], [0.0, 0.0, 2.781], [-1.553, 2.69, 2.781], [3.106, 0.0, 2.781], [1.553, 2.69, 2.781], [0.003, -0.002, 4.679], [-1.553, 2.691, 4.681], [3.108, 0.005, 4.679], [1.549, 2.691, 4.68], [1.553, 4.486, 5.272], [3.103, 1.798, 5.274], [-1.547, 4.486, 5.274], [-0.002, 1.79, 5.273], [3.096, 1.809, 7.174], [-1.536, 4.487, 7.173], [-0.007, 1.781, 7.171], [1.553, 4.487, 7.168], [4.66, 2.693, 7.76], [3.12, 0.018, 7.769], [3.114, 5.364, 7.767], [1.532, 2.698, 7.764], [4.66, 2.693, 9.66], [3.143, 0.054, 9.676], [1.489, 2.703, 9.666], [3.134, 5.328, 9.67], [-1.476, 4.488, 10.284], [3.061, 1.869, 10.266], [-0.034, 1.729, 10.278], [1.559, 4.487, 10.346], [3.432, 4.724, 13.324], [0.787, 2.769, 13.311], [3.564, 0.673, 13.286], [1.563, 4.413, 16.55], [1.63, 0.89, 16.515], [-1.61, 2.745, 16.488], [-0.444, 0.855, 19.454], [2.551, 2.738, 19.589], [-0.43, 4.528, 19.595], [0.584, 2.592, 22.859], [-2.74, 4.554, 22.758], [3.387, 1.004, 22.824]]}}], "run_times": ["structure search with the learned potential PET-MAD, 2 runs (88 to 107 atoms): 504 to 571 s each on 16 vCPUs (AMD EPYC).", "r²SCAN relaxation in our DFT code, 2 runs (88 to 107 atoms): 226 to 294 s each on 16 vCPUs (AMD EPYC).", "r²SCAN single point in our DFT code (107 atoms): 170 s on 16 vCPUs (AMD EPYC).", "r²SCAN single point in our DFT code (88 atoms): 58 s on 16 vCPUs (AMD EPYC)."]}